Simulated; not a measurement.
{"material": "amorphous Nb₀.₉B₀.₁O₁.₇₅N₀.₄₄ on GaN", "family": "amorphous insulators on GaN and silicon carbide", "design": {"channel": "GaN", "host": "Nb", "guest": "B", "share": 0.1, "nitrogen": 0.2}, "what": "one periodic stack of amorphous Nb₀.₉B₀.₁O₁.₇₅N₀.₄₄ and GaN(0001), with two interfaces", "formula": "Ga120Nb31B3H18N136O67", "method": "Quenched from the melt with the learned potential PET-MAD, and partly relaxed in r²SCAN with the channel's inner planes held. The barriers use this stack's line-up, HSE06 edges for the channel, and dielectric-dependent PBE0 edges for the vibrating glass. The channel is two mirrored halves, whose backs are capped with hydrogen and face each other across a gap.", "check_against_measurements": {"summary": "Barriers for holes were compared with 18 photoemission values from three groups, mostly of simple oxides on GaN. A change of insulator within one group's values was 0.63 eV off, against 1.03 eV for predicting no change, but among the metal oxides alone it was hardly better than predicting no change. Barriers for electrons failed the same check (1.6 eV off, no better than no change), and oxynitrides, the interface's own dipole and the other properties are unchecked.", "properties": {"barrier for holes": {"bar": "missed, with an error in a change of 0.63 eV, where 0.5 was allowed and predicting no change gives 1.03", "least_change_taken_as_resolved": "0.65 eV"}}, "failed": {"barrier for electrons": "an error in a change of 1.63 eV, against a bar of 0.50 and 1.60 for predicting no change"}}, "known_limit": "Against 12 measured cases on GaN and SiC, ten of this method's conduction edges were within about 0.8 eV, as often high as low. MgO's was about 3 eV too low, and that of an oxide of Al and Ti 1.5 eV too high. So a change in the barrier for electrons between insulators was no better than predicting none.", "caveats": ["By our own rule, a cell is partly crystallised if its cations' strongest Bragg peak is over half a perfect crystal's. Glassy ones have 0.15 to 0.4 of it, and some lie between.", "The hybrid's gaps of these glasses can miss those of real films by about 2 eV either way. Silica's is 9.9 eV against a measured 8.9 (Afanas'ev and Stesmans, 2000), and MgO's barriers on GaN are 2.3 eV for holes and 0.1 for electrons, against a measured 1.2 and 2.8 (Supardan and colleagues, 2019)."], "quench_ps": 13.8, "partly_crystallised": false, "strongest_bragg_peak_of_the_cations": 0.247, "barriers_ev": {"electrons": 0.676, "holes": 0.159}, "r2scan_gap_at_one_k_point_ev": 0.071, "largest_force_left_ev_angstrom": 0.271, "structure_from_learned_potential": {"lattice_angstrom": [[9.567, 5.524, 0.0], [-9.567, 5.524, 0.0], [0.0, 0.0, 51.065]], "sites_fractional": [["Ga", 0.0005, 0.5036, 0.5424], ["Ga", 0.1703, 0.8424, 0.5539], ["Ga", 0.0047, 0.0053, 0.5468], ["Ga", 0.1684, 0.3374, 0.5479], ["Ga", 0.3386, 0.6734, 0.5482], ["Ga", 0.3352, 0.1749, 0.5483], ["Ga", 0.5047, 0.5057, 0.5471], ["Ga", 0.6791, 0.8392, 0.5492], ["Ga", 0.5042, 0.0064, 0.551], ["Ga", 0.662, 0.3337, 0.5474], ["Ga", 0.8361, 0.6647, 0.5499], ["Ga", 0.8322, 0.1723, 0.5493], ["N", 0.1682, 0.6749, 0.5383], ["N", 0.3344, 0.003, 0.5389], ["N", 0.1689, 0.1724, 0.5351], ["N", 0.3351, 0.5053, 0.537], ["N", 0.5091, 0.8405, 0.5382], ["N", 0.5004, 0.3375, 0.5349], ["N", 0.675, 0.6718, 0.5365], ["N", 0.8389, 0.0101, 0.5365], ["N", 0.666, 0.1692, 0.5362], ["N", 0.8311, 0.498, 0.5358], ["N", 0.0031, 0.8333, 0.5383], ["N", 0.0007, 0.3366, 0.5364], ["Ga", 0.1686, 0.6703, 0.4982], ["Ga", 0.3335, 0.0001, 0.4995], ["Ga", 0.1673, 0.1673, 0.4976], ["Ga", 0.3336, 0.5004, 0.4982], ["Ga", 0.5026, 0.8356, 0.499], ["Ga", 0.4996, 0.3333, 0.4975], ["Ga", 0.6683, 0.6677, 0.4983], ["Ga", 0.8338, 0.0013, 0.4982], ["Ga", 0.6661, 0.1664, 0.4983], ["Ga", 0.831, 0.4996, 0.4973], ["Ga", 0.001, 0.8327, 0.4991], ["Ga", 0.9996, 0.3316, 0.4975], ["N", 0.0, 0.5, 0.4861], ["N", 0.1667, 0.8333, 0.4861], ["N", 0.0, 0.0, 0.4861], ["N", 0.1667, 0.3333, 0.4861], ["N", 0.3333, 0.6667, 0.4861], ["N", 0.3333, 0.1667, 0.4861], ["N", 0.5, 0.5, 0.4861], ["N", 0.6667, 0.8333, 0.4861], ["N", 0.5, 0.0, 0.4861], ["N", 0.6667, 0.3333, 0.4861], ["N", 0.8333, 0.6667, 0.4861], ["N", 0.8333, 0.1667, 0.4861], ["Ga", 0.0, 0.5, 0.4477], ["Ga", 0.1667, 0.8333, 0.4477], ["Ga", 0.0, 0.0, 0.4477], ["Ga", 0.1667, 0.3333, 0.4477], ["Ga", 0.3333, 0.6667, 0.4477], ["Ga", 0.3333, 0.1667, 0.4477], ["Ga", 0.5, 0.5, 0.4477], ["Ga", 0.6667, 0.8333, 0.4477], ["Ga", 0.5, 0.0, 0.4477], ["Ga", 0.6667, 0.3333, 0.4477], ["Ga", 0.8333, 0.6667, 0.4477], ["Ga", 0.8333, 0.1667, 0.4477], ["N", 0.1667, 0.6667, 0.4352], ["N", 0.3333, 1.0, 0.4352], ["N", 0.1667, 0.1667, 0.4352], ["N", 0.3333, 0.5, 0.4352], ["N", 0.5, 0.8333, 0.4352], ["N", 0.5, 0.3333, 0.4352], ["N", 0.6667, 0.6667, 0.4352], ["N", 0.8333, 1.0, 0.4352], ["N", 0.6667, 0.1667, 0.4352], ["N", 0.8333, 0.5, 0.4352], ["N", 0.0, 0.8333, 0.4352], ["N", 1.0, 0.3333, 0.4352], ["Ga", 0.1667, 0.6667, 0.3969], ["Ga", 0.3333, 1.0, 0.3969], ["Ga", 0.1667, 0.1667, 0.3969], ["Ga", 0.3333, 0.5, 0.3969], ["Ga", 0.5, 0.8333, 0.3969], ["Ga", 0.5, 0.3333, 0.3969], ["Ga", 0.6667, 0.6667, 0.3969], ["Ga", 0.8333, 1.0, 0.3969], ["Ga", 0.6667, 0.1667, 0.3969], ["Ga", 0.8333, 0.5, 0.3969], ["Ga", 0.0, 0.8333, 0.3969], ["Ga", 1.0, 0.3333, 0.3969], ["N", 0.0, 0.5, 0.3843], ["N", 0.1667, 0.8333, 0.3843], ["N", 0.0, 0.0, 0.3843], ["N", 0.1667, 0.3333, 0.3843], ["N", 0.3333, 0.6667, 0.3843], ["N", 0.3333, 0.1667, 0.3843], ["N", 0.5, 0.5, 0.3843], ["N", 0.6667, 0.8333, 0.3843], ["N", 0.5, 0.0, 0.3843], ["N", 0.6667, 0.3333, 0.3843], ["N", 0.8333, 0.6667, 0.3843], ["N", 0.8333, 0.1667, 0.3843], ["Ga", 0.0, 0.5, 0.346], ["Ga", 0.1667, 0.8333, 0.346], ["Ga", 0.0, 0.0, 0.346], ["Ga", 0.1667, 0.3333, 0.346], ["Ga", 0.3333, 0.6667, 0.346], ["Ga", 0.3333, 0.1667, 0.346], ["Ga", 0.5, 0.5, 0.346], ["Ga", 0.6667, 0.8333, 0.346], ["Ga", 0.5, 0.0, 0.346], ["Ga", 0.6667, 0.3333, 0.346], ["Ga", 0.8333, 0.6667, 0.346], ["Ga", 0.8333, 0.1667, 0.346], ["N", 0.1667, 0.6667, 0.3335], ["N", 0.3333, 1.0, 0.3335], ["N", 0.1667, 0.1667, 0.3335], ["N", 0.3333, 0.5, 0.3335], ["N", 0.5, 0.8333, 0.3335], ["N", 0.5, 0.3333, 0.3335], ["N", 0.6667, 0.6667, 0.3335], ["N", 0.8333, 1.0, 0.3335], ["N", 0.6667, 0.1667, 0.3335], ["N", 0.8333, 0.5, 0.3335], ["N", 0.0, 0.8333, 0.3335], ["N", 1.0, 0.3333, 0.3335], ["H", 0.3333, 1.0, 0.3135], ["H", 0.1667, 0.1667, 0.3135], ["H", 0.3333, 0.5, 0.3135], ["H", 0.5, 0.8333, 0.3135], ["H", 0.6667, 0.6667, 0.3135], ["H", 0.6667, 0.1667, 0.3135], ["H", 0.8333, 0.5, 0.3135], ["H", 0.0, 0.8333, 0.3135], ["H", 1.0, 0.3333, 0.3135], ["Ga", 0.0014, 0.5005, 0.9993], ["Ga", 0.1603, 0.8298, 0.9984], ["Ga", 0.997, 0.9971, 0.0013], ["Ga", 0.1674, 0.3362, 0.0028], ["Ga", 0.3318, 0.6671, 0.9984], ["Ga", 0.333, 0.1658, 0.0067], ["Ga", 0.495, 0.4974, 0.0007], ["Ga", 0.664, 0.833, 0.0001], ["Ga", 0.4991, 0.0021, 0.0007], ["Ga", 0.669, 0.3328, 0.9998], ["Ga", 0.8316, 0.6666, 0.9992], ["Ga", 0.8324, 0.1666, 0.9991], ["N", 0.167, 0.6672, 0.0119], ["N", 0.3283, 0.9961, 0.0126], ["N", 0.166, 0.1663, 0.0136], ["N", 0.3331, 0.504, 0.0136], ["N", 0.4965, 0.8334, 0.0121], ["N", 0.5014, 0.333, 0.0127], ["N", 0.6627, 0.6647, 0.0118], ["N", 0.8301, 0.9992, 0.0123], ["N", 0.667, 0.1649, 0.0129], ["N", 0.835, 0.5015, 0.0123], ["N", 0.9976, 0.8332, 0.0129], ["N", 0.9976, 0.3325, 0.0128], ["Ga", 0.1669, 0.6664, 0.0502], ["Ga", 0.3322, 0.9972, 0.0514], ["Ga", 0.1652, 0.1664, 0.0521], ["Ga", 0.3338, 0.5017, 0.0513], ["Ga", 0.4992, 0.8326, 0.0505], ["Ga", 0.5023, 0.335, 0.0516], ["Ga", 0.667, 0.6669, 0.0505], ["Ga", 0.8324, 0.0002, 0.0507], ["Ga", 0.6674, 0.1665, 0.0508], ["Ga", 0.8344, 0.5008, 0.0504], ["Ga", 0.9998, 0.8328, 0.0508], ["Ga", 0.9987, 0.3334, 0.0509], ["N", 0.0, 0.5, 0.0634], ["N", 0.1667, 0.8333, 0.0634], ["N", 0.0, 0.0, 0.0634], ["N", 0.1667, 0.3333, 0.0634], ["N", 0.3333, 0.6667, 0.0634], ["N", 0.3333, 0.1667, 0.0634], ["N", 0.5, 0.5, 0.0634], ["N", 0.6667, 0.8333, 0.0634], ["N", 0.5, 0.0, 0.0634], ["N", 0.6667, 0.3333, 0.0634], ["N", 0.8333, 0.6667, 0.0634], ["N", 0.8333, 0.1667, 0.0634], ["Ga", 0.0, 0.5, 0.1017], ["Ga", 0.1667, 0.8333, 0.1017], ["Ga", 0.0, 0.0, 0.1017], ["Ga", 0.1667, 0.3333, 0.1017], ["Ga", 0.3333, 0.6667, 0.1017], ["Ga", 0.3333, 0.1667, 0.1017], ["Ga", 0.5, 0.5, 0.1017], ["Ga", 0.6667, 0.8333, 0.1017], ["Ga", 0.5, 0.0, 0.1017], ["Ga", 0.6667, 0.3333, 0.1017], ["Ga", 0.8333, 0.6667, 0.1017], ["Ga", 0.8333, 0.1667, 0.1017], ["N", 0.1667, 0.6667, 0.1143], ["N", 0.3333, 1.0, 0.1143], ["N", 0.1667, 0.1667, 0.1143], ["N", 0.3333, 0.5, 0.1143], ["N", 0.5, 0.8333, 0.1143], ["N", 0.5, 0.3333, 0.1143], ["N", 0.6667, 0.6667, 0.1143], ["N", 0.8333, 1.0, 0.1143], ["N", 0.6667, 0.1667, 0.1143], ["N", 0.8333, 0.5, 0.1143], ["N", 0.0, 0.8333, 0.1143], ["N", 1.0, 0.3333, 0.1143], ["Ga", 0.1667, 0.6667, 0.1526], ["Ga", 0.3333, 1.0, 0.1526], ["Ga", 0.1667, 0.1667, 0.1526], ["Ga", 0.3333, 0.5, 0.1526], ["Ga", 0.5, 0.8333, 0.1526], ["Ga", 0.5, 0.3333, 0.1526], ["Ga", 0.6667, 0.6667, 0.1526], ["Ga", 0.8333, 1.0, 0.1526], ["Ga", 0.6667, 0.1667, 0.1526], ["Ga", 0.8333, 0.5, 0.1526], ["Ga", 0.0, 0.8333, 0.1526], ["Ga", 1.0, 0.3333, 0.1526], ["N", 0.0, 0.5, 0.1651], ["N", 0.1667, 0.8333, 0.1651], ["N", 0.0, 0.0, 0.1651], ["N", 0.1667, 0.3333, 0.1651], ["N", 0.3333, 0.6667, 0.1651], ["N", 0.3333, 0.1667, 0.1651], ["N", 0.5, 0.5, 0.1651], ["N", 0.6667, 0.8333, 0.1651], ["N", 0.5, 0.0, 0.1651], ["N", 0.6667, 0.3333, 0.1651], ["N", 0.8333, 0.6667, 0.1651], ["N", 0.8333, 0.1667, 0.1651], ["Ga", 0.0, 0.5, 0.2034], ["Ga", 0.1667, 0.8333, 0.2034], ["Ga", 0.0, 0.0, 0.2034], ["Ga", 0.1667, 0.3333, 0.2034], ["Ga", 0.3333, 0.6667, 0.2034], ["Ga", 0.3333, 0.1667, 0.2034], ["Ga", 0.5, 0.5, 0.2034], ["Ga", 0.6667, 0.8333, 0.2034], ["Ga", 0.5, 0.0, 0.2034], ["Ga", 0.6667, 0.3333, 0.2034], ["Ga", 0.8333, 0.6667, 0.2034], ["Ga", 0.8333, 0.1667, 0.2034], ["N", 0.1667, 0.6667, 0.216], ["N", 0.3333, 1.0, 0.216], ["N", 0.1667, 0.1667, 0.216], ["N", 0.3333, 0.5, 0.216], ["N", 0.5, 0.8333, 0.216], ["N", 0.5, 0.3333, 0.216], ["N", 0.6667, 0.6667, 0.216], ["N", 0.8333, 1.0, 0.216], ["N", 0.6667, 0.1667, 0.216], ["N", 0.8333, 0.5, 0.216], ["N", 0.0, 0.8333, 0.216], ["N", 1.0, 0.3333, 0.216], ["H", 0.3333, 1.0, 0.236], ["H", 0.1667, 0.1667, 0.236], ["H", 0.3333, 0.5, 0.236], ["H", 0.5, 0.8333, 0.236], ["H", 0.6667, 0.6667, 0.236], ["H", 0.6667, 0.1667, 0.236], ["H", 0.8333, 0.5, 0.236], ["H", 0.0, 0.8333, 0.236], ["H", 1.0, 0.3333, 0.236], ["O", 0.5748, 0.5973, 0.7641], ["Nb", 0.0302, 0.19, 0.9464], ["O", 0.1201, 0.1503, 0.9177], ["O", 0.8078, 0.1951, 0.5847], ["Nb", 0.4074, 0.5386, 0.893], ["O", 0.1495, 0.3872, 0.7576], ["O", 0.005, 0.0399, 0.9662], ["Nb", 0.2909, 0.9514, 0.8642], ["O", 0.2125, 0.0324, 0.6252], ["O", 0.6776, 0.0817, 0.6363], ["O", 0.9963, 0.8283, 0.6178], ["O", 0.1968, 0.8606, 0.5924], ["Nb", 0.373, 0.5058, 0.7572], ["N", 0.1857, 0.3424, 0.9656], ["Nb", 0.821, 0.3467, 0.9401], ["N", 0.4667, 0.3772, 0.673], ["O", 0.2792, 0.5542, 0.6292], ["Nb", 0.9912, 0.0027, 0.7548], ["O", 0.27, 0.7131, 0.6944], ["O", 0.2745, 0.1553, 0.6921], ["O", 0.7171, 0.417, 0.686], ["O", 0.0195, 0.4978, 0.9625], ["Nb", 0.7308, 0.006, 0.7119], ["Nb", 0.2887, 0.1732, 0.9042], ["O", 0.5277, 0.6521, 0.6702], ["N", 0.3541, 0.1062, 0.7797], ["O", 0.6782, 0.1962, 0.9174], ["Nb", 0.3492, 0.1279, 0.7447], ["O", 0.5343, 0.5167, 0.5824], ["O", 0.87, 0.6201, 0.5838], ["N", 0.0542, 0.0459, 0.7891], ["Nb", 0.5005, 0.095, 0.932], ["O", 0.1454, 0.0227, 0.7373], ["O", 0.3946, 0.3559, 0.8905], ["O", 0.5567, 0.6781, 0.9117], ["O", 0.7554, 0.856, 0.5828], ["Nb", 0.3753, 0.4845, 0.6492], ["O", 0.019, 0.341, 0.9243], ["O", 0.6976, 0.1588, 0.7148], ["O", 0.4873, 0.5287, 0.7188], ["O", 0.3525, 0.0006, 0.6654], ["B", 0.207, 0.6805, 0.897], ["N", 0.2713, 0.5942, 0.8994], ["O", 0.2304, 0.0904, 0.8713], ["O", 0.5349, 0.2577, 0.7304], ["N", 0.292, 0.2948, 0.6326], ["O", 0.5819, 0.4864, 0.819], ["Nb", 0.3342, 0.3352, 0.7035], ["Nb", 0.9804, 0.7122, 0.9395], ["O", 0.2944, 0.2581, 0.8238], ["Nb", 0.1599, 0.1946, 0.6032], ["O", 0.4077, 0.2031, 0.9352], ["N", 0.1677, 0.3663, 0.7004], ["Nb", 0.6568, 0.5488, 0.669], ["Nb", 0.6406, 0.922, 0.655], ["O", 0.7519, 0.5173, 0.737], ["O", 0.9917, 0.8302, 0.9161], ["O", 0.3265, 0.3038, 0.7424], ["O", 0.3126, 0.4433, 0.9286], ["Nb", 0.4895, 0.3596, 0.6031], ["O", 0.9733, 0.0909, 0.6232], ["Nb", 0.8769, 0.91, 0.6108], ["B", 0.1413, 0.9117, 0.6111], ["N", 0.36, 0.6463, 0.7402], ["Nb", 0.7231, 0.3512, 0.7183], ["N", 0.3333, 0.6587, 0.96], ["Nb", 0.3677, 0.1784, 0.6525], ["Nb", 0.9075, 0.5813, 0.6174], ["O", 0.1991, 0.9407, 0.8292], ["Nb", 0.2877, 0.7197, 0.6169], ["Nb", 0.6691, 0.1878, 0.6064], ["O", 0.8619, 0.5141, 0.9244], ["O", 0.743, 0.6671, 0.6967], ["O", 0.5471, 0.5235, 0.6317], ["N", 0.9177, 0.1115, 0.7353], ["N", 0.7956, 0.0169, 0.6789], ["O", 0.1342, 0.6653, 0.9201], ["O", 0.1385, 0.3236, 0.5842], ["N", 0.6939, 0.325, 0.9642], ["N", 0.28, 0.4744, 0.6861], ["Nb", 0.0344, 0.3186, 0.7296], ["O", 0.8301, 0.393, 0.6184], ["O", 0.642, 0.8417, 0.9637], ["Nb", 0.4314, 0.6769, 0.7053], ["O", 0.8656, 0.1884, 0.9622], ["O", 0.4381, 0.8342, 0.6372], ["O", 0.3587, 0.975, 0.727], ["O", 0.8397, 0.6854, 0.964], ["O", 0.3573, 0.5153, 0.7945], ["O", 0.8041, 0.6021, 0.6444], ["O", 0.427, 0.5595, 0.8562], ["Nb", 0.173, 0.5205, 0.9371], ["N", 0.329, 0.2233, 0.584], ["O", 0.6267, 0.3231, 0.5839], ["O", 0.0977, 0.652, 0.6278], ["O", 0.0406, 0.0168, 0.5826], ["O", 0.4578, 0.0183, 0.8533], ["N", 0.5223, 0.2382, 0.6314], ["O", 0.493, 0.9078, 0.9222], ["O", 0.1345, 0.8175, 0.9634], ["O", 0.3529, 0.0254, 0.9029], ["O", 0.4831, 0.024, 0.9653], ["B", 0.329, 0.4152, 0.9545], ["O", 0.9186, 0.3966, 0.7272], ["Nb", 0.3644, 0.9052, 0.6941], ["Nb", 0.699, 0.6567, 0.7357], ["Nb", 0.4177, 0.4564, 0.8245], ["O", 0.5286, 0.0423, 0.5872], ["O", 0.6389, 0.8029, 0.7232], ["O", 0.4536, 0.4647, 0.9655], ["O", 0.3357, 0.703, 0.5837], ["Nb", 0.2219, 0.0826, 0.8066], ["N", 0.5308, 0.8913, 0.6911], ["Nb", 0.504, 0.7696, 0.9392], ["O", 0.8563, 0.8105, 0.7513], ["O", 0.2168, 0.7616, 0.8767], ["O", 0.7277, 0.8385, 0.636]]}, "structure_after_r2scan": {"lattice_angstrom": [[9.567, 5.524, 0.0], [-9.567, 5.524, 0.0], [0.0, 0.0, 51.065]], "sites_fractional": [["Ga", 0.9985, 0.5012, 0.5436], ["Ga", 0.1668, 0.8386, 0.5525], ["Ga", 0.0025, 0.0012, 0.5478], ["Ga", 0.1665, 0.3325, 0.5492], ["Ga", 0.3379, 0.6694, 0.5493], ["Ga", 0.3332, 0.1705, 0.5486], ["Ga", 0.5029, 0.5009, 0.5486], ["Ga", 0.6775, 0.8362, 0.5505], ["Ga", 0.5018, 0.0018, 0.5507], ["Ga", 0.6605, 0.3287, 0.5482], ["Ga", 0.8343, 0.6596, 0.5508], ["Ga", 0.8303, 0.1677, 0.5501], ["N", 0.1681, 0.671, 0.5382], ["N", 0.3336, 0.0, 0.538], ["N", 0.1662, 0.1685, 0.5353], ["N", 0.3337, 0.5008, 0.5374], ["N", 0.5073, 0.836, 0.5382], ["N", 0.4998, 0.3346, 0.5352], ["N", 0.6725, 0.668, 0.5373], ["N", 0.8369, 0.0057, 0.5368], ["N", 0.6651, 0.1655, 0.5362], ["N", 0.8291, 0.4941, 0.5357], ["N", 0.9987, 0.8292, 0.5377], ["N", 0.9996, 0.334, 0.537], ["Ga", 0.1685, 0.6695, 0.4986], ["Ga", 0.3337, 0.0002, 0.4994], ["Ga", 0.1669, 0.1669, 0.498], ["Ga", 0.3335, 0.4997, 0.4988], ["Ga", 0.5024, 0.835, 0.4993], ["Ga", 0.4997, 0.3333, 0.498], ["Ga", 0.6679, 0.6672, 0.499], ["Ga", 0.8336, 0.0008, 0.4987], ["Ga", 0.6661, 0.1662, 0.4986], ["Ga", 0.8309, 0.4992, 0.4976], ["Ga", 0.9999, 0.8322, 0.4992], ["Ga", 0.9996, 0.3314, 0.4982], ["N", 0.0, 0.5, 0.4861], ["N", 0.1667, 0.8333, 0.4861], ["N", 0.0, 0.0, 0.4861], ["N", 0.1667, 0.3333, 0.4861], ["N", 0.3333, 0.6667, 0.4861], ["N", 0.3333, 0.1667, 0.4861], ["N", 0.5, 0.5, 0.4861], ["N", 0.6667, 0.8333, 0.4861], ["N", 0.5, 0.0, 0.4861], ["N", 0.6667, 0.3333, 0.4861], ["N", 0.8333, 0.6667, 0.4861], ["N", 0.8333, 0.1667, 0.4861], ["Ga", 0.0, 0.5, 0.4477], ["Ga", 0.1667, 0.8333, 0.4477], ["Ga", 0.0, 0.0, 0.4477], ["Ga", 0.1667, 0.3333, 0.4477], ["Ga", 0.3333, 0.6667, 0.4477], ["Ga", 0.3333, 0.1667, 0.4477], ["Ga", 0.5, 0.5, 0.4477], ["Ga", 0.6667, 0.8333, 0.4477], ["Ga", 0.5, 0.0, 0.4477], ["Ga", 0.6667, 0.3333, 0.4477], ["Ga", 0.8333, 0.6667, 0.4477], ["Ga", 0.8333, 0.1667, 0.4477], ["N", 0.1667, 0.6667, 0.4352], ["N", 0.3333, 1.0, 0.4352], ["N", 0.1667, 0.1667, 0.4352], ["N", 0.3333, 0.5, 0.4352], ["N", 0.5, 0.8333, 0.4352], ["N", 0.5, 0.3333, 0.4352], ["N", 0.6667, 0.6667, 0.4352], ["N", 0.8333, 1.0, 0.4352], ["N", 0.6667, 0.1667, 0.4352], ["N", 0.8333, 0.5, 0.4352], ["N", 0.0, 0.8333, 0.4352], ["N", 1.0, 0.3333, 0.4352], ["Ga", 0.1667, 0.6667, 0.3969], ["Ga", 0.3333, 1.0, 0.3969], ["Ga", 0.1667, 0.1667, 0.3969], ["Ga", 0.3333, 0.5, 0.3969], ["Ga", 0.5, 0.8333, 0.3969], ["Ga", 0.5, 0.3333, 0.3969], ["Ga", 0.6667, 0.6667, 0.3969], ["Ga", 0.8333, 1.0, 0.3969], ["Ga", 0.6667, 0.1667, 0.3969], ["Ga", 0.8333, 0.5, 0.3969], ["Ga", 0.0, 0.8333, 0.3969], ["Ga", 1.0, 0.3333, 0.3969], ["N", 0.0, 0.5, 0.3843], ["N", 0.1667, 0.8333, 0.3843], ["N", 0.0, 0.0, 0.3843], ["N", 0.1667, 0.3333, 0.3843], ["N", 0.3333, 0.6667, 0.3843], ["N", 0.3333, 0.1667, 0.3843], ["N", 0.5, 0.5, 0.3843], ["N", 0.6667, 0.8333, 0.3843], ["N", 0.5, 0.0, 0.3843], ["N", 0.6667, 0.3333, 0.3843], ["N", 0.8333, 0.6667, 0.3843], ["N", 0.8333, 0.1667, 0.3843], ["Ga", 0.0, 0.5, 0.346], ["Ga", 0.1667, 0.8333, 0.346], ["Ga", 0.0, 0.0, 0.346], ["Ga", 0.1667, 0.3333, 0.346], ["Ga", 0.3333, 0.6667, 0.346], ["Ga", 0.3333, 0.1667, 0.346], ["Ga", 0.5, 0.5, 0.346], ["Ga", 0.6667, 0.8333, 0.346], ["Ga", 0.5, 0.0, 0.346], ["Ga", 0.6667, 0.3333, 0.346], ["Ga", 0.8333, 0.6667, 0.346], ["Ga", 0.8333, 0.1667, 0.346], ["N", 0.1667, 0.6667, 0.3335], ["N", 0.3333, 1.0, 0.3335], ["N", 0.1667, 0.1667, 0.3335], ["N", 0.3333, 0.5, 0.3335], ["N", 0.5, 0.8333, 0.3335], ["N", 0.5, 0.3333, 0.3335], ["N", 0.6667, 0.6667, 0.3335], ["N", 0.8333, 1.0, 0.3335], ["N", 0.6667, 0.1667, 0.3335], ["N", 0.8333, 0.5, 0.3335], ["N", 0.0, 0.8333, 0.3335], ["N", 1.0, 0.3333, 0.3335], ["H", 0.3333, 1.0, 0.3135], ["H", 0.1667, 0.1667, 0.3135], ["H", 0.3333, 0.5, 0.3135], ["H", 0.5, 0.8333, 0.3135], ["H", 0.6667, 0.6667, 0.3135], ["H", 0.6667, 0.1667, 0.3135], ["H", 0.8333, 0.5, 0.3135], ["H", 0.0, 0.8333, 0.3135], ["H", 1.0, 0.3333, 0.3135], ["Ga", 0.0011, 0.5011, 0.999], ["Ga", 0.1637, 0.8293, 0.9997], ["Ga", 0.9967, 0.9981, 0.0015], ["Ga", 0.1642, 0.3348, 0.003], ["Ga", 0.3323, 0.6651, 0.9977], ["Ga", 0.3336, 0.1665, 0.0058], ["Ga", 0.4924, 0.4927, 0.0005], ["Ga", 0.6633, 0.8306, 0.9991], ["Ga", 0.4999, 0.0016, 0.9999], ["Ga", 0.6709, 0.3362, 0.0003], ["Ga", 0.8357, 0.6677, 0.9983], ["Ga", 0.83, 0.1664, 0.9992], ["N", 0.1685, 0.6655, 0.0122], ["N", 0.3306, 0.9975, 0.0124], ["N", 0.1663, 0.166, 0.0136], ["N", 0.3325, 0.5023, 0.0136], ["N", 0.4974, 0.8326, 0.0115], ["N", 0.502, 0.3318, 0.0134], ["N", 0.664, 0.6623, 0.0107], ["N", 0.8277, 0.9977, 0.0123], ["N", 0.6659, 0.1658, 0.0127], ["N", 0.8385, 0.5056, 0.0128], ["N", 0.0002, 0.8345, 0.0128], ["N", 0.9953, 0.3323, 0.013], ["Ga", 0.1671, 0.6657, 0.0503], ["Ga", 0.3329, 0.9979, 0.0513], ["Ga", 0.1656, 0.1665, 0.052], ["Ga", 0.3337, 0.5017, 0.0512], ["Ga", 0.4992, 0.8325, 0.0501], ["Ga", 0.502, 0.3346, 0.0517], ["Ga", 0.6672, 0.6665, 0.05], ["Ga", 0.8316, 0.9998, 0.0506], ["Ga", 0.667, 0.1665, 0.0507], ["Ga", 0.8351, 0.5017, 0.0506], ["Ga", 0.9999, 0.8327, 0.0508], ["Ga", 0.9982, 0.3336, 0.0509], ["N", 0.0, 0.5, 0.0634], ["N", 0.1667, 0.8333, 0.0634], ["N", 0.0, 0.0, 0.0634], ["N", 0.1667, 0.3333, 0.0634], ["N", 0.3333, 0.6667, 0.0634], ["N", 0.3333, 0.1667, 0.0634], ["N", 0.5, 0.5, 0.0634], ["N", 0.6667, 0.8333, 0.0634], ["N", 0.5, 0.0, 0.0634], ["N", 0.6667, 0.3333, 0.0634], ["N", 0.8333, 0.6667, 0.0634], ["N", 0.8333, 0.1667, 0.0634], ["Ga", 0.0, 0.5, 0.1017], ["Ga", 0.1667, 0.8333, 0.1017], ["Ga", 0.0, 0.0, 0.1017], ["Ga", 0.1667, 0.3333, 0.1017], ["Ga", 0.3333, 0.6667, 0.1017], ["Ga", 0.3333, 0.1667, 0.1017], ["Ga", 0.5, 0.5, 0.1017], ["Ga", 0.6667, 0.8333, 0.1017], ["Ga", 0.5, 0.0, 0.1017], ["Ga", 0.6667, 0.3333, 0.1017], ["Ga", 0.8333, 0.6667, 0.1017], ["Ga", 0.8333, 0.1667, 0.1017], ["N", 0.1667, 0.6667, 0.1143], ["N", 0.3333, 1.0, 0.1143], ["N", 0.1667, 0.1667, 0.1143], ["N", 0.3333, 0.5, 0.1143], ["N", 0.5, 0.8333, 0.1143], ["N", 0.5, 0.3333, 0.1143], ["N", 0.6667, 0.6667, 0.1143], ["N", 0.8333, 1.0, 0.1143], ["N", 0.6667, 0.1667, 0.1143], ["N", 0.8333, 0.5, 0.1143], ["N", 0.0, 0.8333, 0.1143], ["N", 1.0, 0.3333, 0.1143], ["Ga", 0.1667, 0.6667, 0.1526], ["Ga", 0.3333, 1.0, 0.1526], ["Ga", 0.1667, 0.1667, 0.1526], ["Ga", 0.3333, 0.5, 0.1526], ["Ga", 0.5, 0.8333, 0.1526], ["Ga", 0.5, 0.3333, 0.1526], ["Ga", 0.6667, 0.6667, 0.1526], ["Ga", 0.8333, 1.0, 0.1526], ["Ga", 0.6667, 0.1667, 0.1526], ["Ga", 0.8333, 0.5, 0.1526], ["Ga", 0.0, 0.8333, 0.1526], ["Ga", 1.0, 0.3333, 0.1526], ["N", 0.0, 0.5, 0.1651], ["N", 0.1667, 0.8333, 0.1651], ["N", 0.0, 0.0, 0.1651], ["N", 0.1667, 0.3333, 0.1651], ["N", 0.3333, 0.6667, 0.1651], ["N", 0.3333, 0.1667, 0.1651], ["N", 0.5, 0.5, 0.1651], ["N", 0.6667, 0.8333, 0.1651], ["N", 0.5, 0.0, 0.1651], ["N", 0.6667, 0.3333, 0.1651], ["N", 0.8333, 0.6667, 0.1651], ["N", 0.8333, 0.1667, 0.1651], ["Ga", 0.0, 0.5, 0.2034], ["Ga", 0.1667, 0.8333, 0.2034], ["Ga", 0.0, 0.0, 0.2034], ["Ga", 0.1667, 0.3333, 0.2034], ["Ga", 0.3333, 0.6667, 0.2034], ["Ga", 0.3333, 0.1667, 0.2034], ["Ga", 0.5, 0.5, 0.2034], ["Ga", 0.6667, 0.8333, 0.2034], ["Ga", 0.5, 0.0, 0.2034], ["Ga", 0.6667, 0.3333, 0.2034], ["Ga", 0.8333, 0.6667, 0.2034], ["Ga", 0.8333, 0.1667, 0.2034], ["N", 0.1667, 0.6667, 0.216], ["N", 0.3333, 1.0, 0.216], ["N", 0.1667, 0.1667, 0.216], ["N", 0.3333, 0.5, 0.216], ["N", 0.5, 0.8333, 0.216], ["N", 0.5, 0.3333, 0.216], ["N", 0.6667, 0.6667, 0.216], ["N", 0.8333, 1.0, 0.216], ["N", 0.6667, 0.1667, 0.216], ["N", 0.8333, 0.5, 0.216], ["N", 0.0, 0.8333, 0.216], ["N", 1.0, 0.3333, 0.216], ["H", 0.3333, 1.0, 0.236], ["H", 0.1667, 0.1667, 0.236], ["H", 0.3333, 0.5, 0.236], ["H", 0.5, 0.8333, 0.236], ["H", 0.6667, 0.6667, 0.236], ["H", 0.6667, 0.1667, 0.236], ["H", 0.8333, 0.5, 0.236], ["H", 0.0, 0.8333, 0.236], ["H", 1.0, 0.3333, 0.236], ["O", 0.5441, 0.5472, 0.7641], ["Nb", 0.0108, 0.1803, 0.9464], ["O", 0.0764, 0.1295, 0.9169], ["O", 0.8038, 0.177, 0.5853], ["Nb", 0.3833, 0.4833, 0.8932], ["O", 0.1171, 0.3413, 0.759], ["O", 0.995, 0.0354, 0.9667], ["Nb", 0.2775, 0.92, 0.8616], ["O", 0.2055, 0.0123, 0.6238], ["O", 0.6638, 0.0418, 0.6356], ["O", 0.9863, 0.8122, 0.6169], ["O", 0.1789, 0.853, 0.5885], ["Nb", 0.3347, 0.4517, 0.7554], ["N", 0.1696, 0.3328, 0.9661], ["Nb", 0.8184, 0.3623, 0.9399], ["N", 0.4614, 0.3252, 0.6744], ["O", 0.3035, 0.5188, 0.6303], ["Nb", 0.959, 0.9386, 0.7536], ["O", 0.2504, 0.6586, 0.6925], ["O", 0.2153, 0.1121, 0.6849], ["O", 0.7037, 0.3331, 0.686], ["O", 0.019, 0.505, 0.9623], ["Nb", 0.6995, 0.9579, 0.7162], ["Nb", 0.2251, 0.0911, 0.9063], ["O", 0.506, 0.6503, 0.6697], ["N", 0.3285, 0.0535, 0.78], ["O", 0.655, 0.2016, 0.92], ["Nb", 0.3079, 0.0646, 0.7446], ["O", 0.5276, 0.4996, 0.5838], ["O", 0.8631, 0.6024, 0.5837], ["N", 0.0197, 0.9819, 0.7882], ["Nb", 0.4803, 0.06, 0.9297], ["O", 0.1125, 0.9675, 0.734], ["O", 0.3375, 0.2913, 0.8944], ["O", 0.5385, 0.6314, 0.911], ["O", 0.7475, 0.8503, 0.5843], ["Nb", 0.3937, 0.453, 0.6571], ["O", 0.0054, 0.3387, 0.925], ["O", 0.6457, 0.0931, 0.7276], ["O", 0.4531, 0.48, 0.7193], ["O", 0.3364, 0.9702, 0.667], ["B", 0.2116, 0.6609, 0.8956], ["N", 0.2621, 0.5638, 0.8997], ["O", 0.1927, 0.0375, 0.8715], ["O", 0.4647, 0.1969, 0.7213], ["N", 0.3092, 0.2793, 0.6315], ["O", 0.5454, 0.4191, 0.8169], ["Nb", 0.3209, 0.2655, 0.7039], ["Nb", 0.0134, 0.7272, 0.9393], ["O", 0.2572, 0.2001, 0.823], ["Nb", 0.1633, 0.187, 0.6048], ["O", 0.3551, 0.1337, 0.9362], ["N", 0.1635, 0.3287, 0.7037], ["Nb", 0.6673, 0.4738, 0.6683], ["Nb", 0.6225, 0.8839, 0.6573], ["O", 0.6974, 0.4355, 0.7391], ["O", 0.0712, 0.8836, 0.9189], ["O", 0.2872, 0.2412, 0.7437], ["O", 0.2988, 0.4197, 0.9299], ["Nb", 0.4889, 0.3421, 0.604], ["O", 0.9782, 0.0805, 0.6253], ["Nb", 0.8736, 0.9021, 0.6121], ["B", 0.1291, 0.895, 0.6087], ["N", 0.3326, 0.6019, 0.7405], ["Nb", 0.6868, 0.2814, 0.7204], ["N", 0.3356, 0.6446, 0.9599], ["Nb", 0.358, 0.1412, 0.6505], ["Nb", 0.9101, 0.5609, 0.6168], ["O", 0.1659, 0.888, 0.8291], ["Nb", 0.2938, 0.6685, 0.6193], ["Nb", 0.6604, 0.1602, 0.6078], ["O", 0.8768, 0.536, 0.9236], ["O", 0.704, 0.5876, 0.6962], ["O", 0.5706, 0.4884, 0.635], ["N", 0.8933, 0.0577, 0.7371], ["N", 0.766, 0.9909, 0.6827], ["O", 0.1491, 0.6652, 0.9192], ["O", 0.1396, 0.3145, 0.5851], ["N", 0.7112, 0.3605, 0.9654], ["N", 0.2496, 0.4002, 0.6848], ["Nb", 0.0121, 0.2653, 0.7299], ["O", 0.8212, 0.3719, 0.6178], ["O", 0.6396, 0.8156, 0.9626], ["Nb", 0.4154, 0.6408, 0.706], ["O", 0.8503, 0.1858, 0.9625], ["O", 0.423, 0.8055, 0.6409], ["O", 0.3126, 0.9082, 0.7272], ["O", 0.8751, 0.7051, 0.9633], ["O", 0.3296, 0.4586, 0.7938], ["O", 0.8387, 0.5829, 0.6481], ["O", 0.4028, 0.4974, 0.8566], ["Nb", 0.1697, 0.5077, 0.9369], ["N", 0.3245, 0.2085, 0.584], ["O", 0.6209, 0.3031, 0.5838], ["O", 0.1025, 0.621, 0.6227], ["O", 0.0321, 0.0099, 0.5832], ["O", 0.4393, 0.0034, 0.8477], ["N", 0.5197, 0.2047, 0.6304], ["O", 0.4934, 0.8832, 0.9217], ["O", 0.1578, 0.8107, 0.9642], ["O", 0.3474, 0.9932, 0.8992], ["O", 0.4944, 0.0225, 0.9645], ["B", 0.3117, 0.3913, 0.9556], ["O", 0.8862, 0.33, 0.7255], ["Nb", 0.3315, 0.8524, 0.6938], ["Nb", 0.6609, 0.5908, 0.7361], ["Nb", 0.3849, 0.3978, 0.8233], ["O", 0.5236, 0.024, 0.5867], ["O", 0.619, 0.7525, 0.7234], ["O", 0.4345, 0.4309, 0.9668], ["O", 0.3444, 0.6867, 0.5848], ["Nb", 0.1896, 0.0269, 0.8054], ["N", 0.5044, 0.8584, 0.6958], ["Nb", 0.5022, 0.7391, 0.9376], ["O", 0.8278, 0.7447, 0.7495], ["O", 0.2209, 0.7315, 0.8738], ["O", 0.7291, 0.8231, 0.638]]}, "definitions": "The barrier for holes is the channel's valence edge less the insulator's, and that for electrons is the insulator's conduction edge less the channel's. By our own rule, the glass's valence edge passes over one filled level for every 20 anions, which in oxides usually puts it 0.2 to 0.7 eV under the highest, and with nitrogen can put it further. Its conduction edge passes over up to as many empty levels that are spread over fewer than ten atoms.", "run_times": ["r²SCAN and HSE06 on the channel's crystal (4 atoms): 11 s on 16 vCPUs (Intel Xeon).", "melt, quench and vibrations of the glass with PET-MAD, 6 runs (102 atoms): 1,749 to 2,222 s each on 4 vCPUs (AMD EPYC).", "r²SCAN relaxation of the glass in the DFT code, 6 runs (102 atoms): 201 to 1,009 s each on 16 vCPUs (Intel Xeon).", "levels of the glass in the DFT code, once with HSE06 and twice with dielectric-dependent PBE0, 6 runs (102 atoms): 433 to 757 s each on 16 vCPUs (Intel Xeon).", "melt and quench of the insulator on the channel with PET-MAD, 10 runs (285 atoms): 523 to 1,616 s each on 16 vCPUs (AMD EPYC, Intel Xeon).", "r²SCAN relaxation of the stack in the DFT code, 10 runs (375 atoms): 685 to 2,504 s each on 16 vCPUs (Intel Xeon)."]}